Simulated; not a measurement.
{"formula": "Mg2Mo3O8", "space_group": "P6_3mc", "property": "point defect", "of": {"defect": "Cl on O's site", "site": ["O", "2a", 0, 0, 0.0836]}, "method": {"name": "r²SCAN supercell at one k-point, searched from several starting structures in PBEsol, corrected for its size, and set against HSE06's band edges", "program": "VASP 6.6.1, with our DFT code for the band edges and the permittivity, and pydefect 0.10.1 for the correction"}, "notes": ["Only the nearest neighbours are listed, so longer bonds may be left out.", "The remaining notes are on the crystal's structure and ground state.", "A real form can lie above another if it is made at high pressure or temperature. DFT can also misrank two forms, as r²SCAN puts rutile above anatase, and hcp Co above bcc."], "caution": "Some of these results are doubtful; see the notes after them.", "structure": {"cell": {"a": 5.752, "c": 10.338}, "sites": [["Mg", "2b", "1/3", "2/3", 0], ["Mg", "2b", "1/3", "2/3", 0.3947], ["Mo", "6c", 0.1826, 0.8174, 0.6799], ["O", "2a", 0, 0, 0.0836], ["O", "2b", "1/3", "2/3", 0.8172], ["O", "6c", 0.1688, 0.8312, 0.2729], ["O", "6c", 0.4836, 0.5164, 0.5492]], "relaxed_in": "r²SCAN", "starting_structure": "a calculated one from the Materials Project"}, "values": {"host_band_gap_eV": 1.9, "stable_charges": [1, 0], "further_charges_may_be_stable": true, "transition_levels": [{"charges": "+1/0", "above_valence_band_eV": null, "below_conduction_band_eV": null}], "formation_energy_with_fermi_level_at_valence_band_top_eV": {"+1": -0.59, "0": null}, "formation_energy_with_fermi_level_in_mid_gap_eV": 0.36, "growth_for_these_energies": {"favours_the_defect": "most", "chemical_potentials_from_elements_at_0_K_eV": {"Cl": -1.73, "O": -2.92}, "in_equilibrium_with": ["solid MgO from the Materials Project", "solid MoO₂ from the Materials Project", "solid MgCl₂ from the Materials Project", "solid Mg₃Mo₃O₈ from our own calculations"]}}, "ground_state": {"method": "r²SCAN", "program": "our DFT code", "energy_above_hull_meV_per_atom": 59, "magnetic_order": "none"}, "notes_on_the_results": {"notes": ["Charges from +1 to −1 were calculated, in a supercell of 78 atoms whose images lie 10.0 Å apart. There, at one mean-value k-point, away from Γ, VASP relaxed nine defect structures with PBEsol, and then, with r²SCAN, the best at each charge that the defect held. A relaxation stops, often at its first step in the second functional, once it is predicted to gain under 4 meV more in the first or 8 meV in the second, and that gain is counted. One that runs out of steps may have up to 50 meV left. The size correction (after Kumagai and Oba) uses a static permittivity of 7 to 21 by axis. Of three sites it is on the one that is lowest at a charge of +1, by 0.62 and 0.71 eV in PBEsol. Its other charges were started only there, and on another site its levels may differ. Of the four sites that O has, only three were calculated.", "Aligned by the mean electrostatic potential, HSE06's valence-band top lies 0.53 eV below r²SCAN's, and its conduction-band bottom 0.33 eV above r²SCAN's, whose gap is 1.05 eV with the supercell's settings. Unless it is said below, a deep level stays put while those edges move, so its depth changes by that edge's shift.", "The level (+1/0) isn't settled: at a charge of 0, the search for a trapped electron found only one that has at most a quarter of its orbital on any one atom, and whose depth this method can't give. Such a carrier can still be a small polaron that one atom shares with its neighbours. By r²SCAN or r²SCAN+rVV10, with the self-interaction taken out, most that we examined had over two thirds of their orbital on seven atoms. It isn't known whether the defect can turn negative.", "At a charge of +1, it has 3 Mo at 2.51 Å and 9 O at 2.95 to 3.04 Å, where O had 3 Mo at 2.07 Å and 6 O at 2.90 Å, and lies 0.7 Å off the site.", "These energies put the crystal 2 meV per atom above its competing phases of other formulas, which is within the functional's error, so it is taken as level with them, which narrows the chemical potentials' range or fixes them.", "At a charge of −1 the extra electrons spread widely from each of the search's usual starting structures that settled in PBEsol, whose conduction band lies too low. So two distorted starting structures were relaxed again at a k-point where that band lies 0.08 eV higher. None gave a settled structure with those electrons localised in the gap. A DX centre isn't ruled out.", "These further numbers aren't settled. At a charge of 0 the search for a trapped electron found one that is bound by 0.68 eV, but only 22% of it lies on its leading atom. The distortion that traps the electron costs 0.40 eV, so that its light would peak at 0.82 eV.", "These numbers aren't settled, and are only for information. With the Fermi level at the valence-band top, the formation energy came out at 1.18 eV or less at a charge of 0. A bound isn't a run's energy, but that of the next charge with a weakly bound carrier added.", "Cl₂ and O₂ are taken as no richer than at 1000 K and 1 bar, and all else is at 0 K. With the Fermi level less than 0.59 eV above the valence-band top its energy is below zero, so it would form until it had pushed the Fermi level back.", "The remaining notes are on the crystal's structure and ground state.", "The crystal lies 59 meV per atom above another structure of this formula, one from our own calculations in space group P6_3mc too but with its atoms arranged differently.", "At its size, the gap in r²SCAN is typically 20 to 40% too narrow, by our tests, and can be under half the real one."], "on_the_method": {"known_error": "Twenty donors' levels were 0.15 eV from measured ones on average, but the seven deeper than 0.1 eV were 0.4 off and the worst 1.4; formation energies were 0.5 eV off for Schottky and Frenkel pairs, nearly all in halides, and a like calculation of neutral oxygen vacancies was 0.8 eV off."}}, "run_times": {"this_property": ["Our DFT code, r²SCAN single point (26 atoms, 48 k-points): 7 s on 4 vCPUs (AMD EPYC).", "Our DFT code, HSE06 single point with band energies (26 atoms, 75 k-points, bands at 2 k-points): 2.0 min on 16 vCPUs (AMD EPYC).", "Our DFT code, r²SCAN single point with band energies (26 atoms, 75 k-points, bands at 4 k-points): 11 s on 4 vCPUs (AMD EPYC).", "Our DFT code, r²SCAN DFPT Γ-point phonons, permittivity and Born charges with their ground state (26 atoms, 108 k-points, further k-points of its own for the field's response): 1.9 min on 16 vCPUs (AMD EPYC).", "pydefect, finite-size charge corrections, 12 runs: 2 to 6 s each on 4 vCPUs (AMD EPYC), summing to 36 s.", "Its runs, timed or not, include those on the perfect crystal, and any on an element, but not those behind its hull of competing phases."]}}